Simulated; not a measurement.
{"formula": "Tb2BiO2", "space_group": "I4/mmm", "property": "electric field gradients and quadrupole couplings", "method": {"name": "r²SCAN", "program": "our DFT code", "known_error": "In our tests on 74 crystals, 83 quadrupole couplings of various elements lay typically 10% from the measured ones, and within 25% four times in five, though small ones can be far off."}, "notes": ["The gradients are for atoms at rest. Vzz is the tensor's principal value of largest size. A coupling is the size of eQVzz/h, for the isotope's tabulated quadrupole moment Q (Stone, IAEA, INDC(NDS)-0833, 2021, and for Bi arXiv:2503.19488). The gradients are calculated with harder PAW data than usual, which can change the gradients at elements other than Bi by about a tenth.", "Spin–orbit coupling is left out, which can move the gradients at and beside Bi. In our tests it moved some heavy elements' by next to nothing, and Bi's in Bi₂Se₃ by over half.", "In our tests on five metals of lanthanides with 4f in the core, each relaxed in both codes, our DFT code's and VASP's gradients at atoms other than the lanthanide and Pt differed by up to a quarter, and small ones and their asymmetries by more.", "Any hyperfine field from the 4f moments of Tb is left out.", "The remaining notes are on the crystal's structure and ground state.", "Tb is calculated as trivalent, with its 4f electrons held in the core, so their moment and levels are left out. Its PAW file is pslibrary's, regenerated with an added f projector that was set by agreement with VASP.", "The ground state's values with spin–orbit coupling are our DFT code's without it, plus the changes that VASP finds in r²SCAN, since our DFT code can't add it with our PAW files that hold 4f electrons in the core."], "caution": "Some of these results are doubtful; see the notes after them.", "structure": {"cell": {"a": 3.879, "c": 13.531}, "sites": [["Tb", "4e", 0, 0, 0.3324], ["Bi", "2a", 0, 0, 0], ["O", "4d", 0, 0.5, 0.25]], "relaxed_in": "r²SCAN", "starting_structure": "a calculated one from the Materials Project"}, "values": {"sites": {"Tb": {"Vzz_1e21_V_per_m2": null}, "Bi": {"Vzz_1e21_V_per_m2": -81.9, "asymmetry": 0.0, "Vzz_axis": "along c", "isotope": "209Bi", "quadrupole_coupling_size_MHz": 836, "highest_NQR_line_MHz": 139}, "O": {"Vzz_1e21_V_per_m2": 0.99, "asymmetry": 0.0, "isotope": "17O", "quadrupole_coupling_size_MHz": 0.614, "highest_NQR_line_MHz": 0.184}}}, "ground_state": {"method": "r²SCAN", "program": "our DFT code", "energy_above_hull_meV_per_atom": 0, "magnetic_order_without_4f_moments": "none"}, "notes_on_the_results": {"notes": ["In 10²¹ V/m², Vzz comes out as +10.5 (asymmetry 0.00) at Tb. That isn't given as a value, since the 4f electrons are frozen as a round shell, which leaves out their own gradient.", "By Löwdin's projections, Bi's p orbital along the axis of Vzz holds 1.47 electrons, and the two across it 1.16 each on average. These counts move charge from anions to cations, so they compare only between sites with like neighbours, and to about 0.03 electron. In our tests such counts followed large changes of a gradient, but not always those of about 10%.", "At O, a coarser mesh of k-points may change the gradient by up to a quarter, or by 0.04 × 10²¹ V/m² where it is small."]}, "run_times": {"this_property": ["Our DFT code, r²SCAN single point with electric field gradients, 2 runs (5 atoms, 800 eV cutoff): 20 s (1,944 k-points) and 38 s (3,888 k-points) on 4 vCPUs (AMD EPYC).", "Our DFT code, r²SCAN single point (5 atoms, 972 k-points): 7 s on 4 vCPUs (AMD EPYC).", "Together these used 4.3 vCPU-minutes."]}}